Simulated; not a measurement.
{"series": "Ions by the loss of Cl from TaHₙCl, in the gas", "what_changes": "the number of H ligands, n", "about": "These values are gathered from the members' own records, and the series may have further members that aren't given here. A pair of members is compared in the methods that have both. The methods disagree on it if two put it in opposite orders, each by more than any stated margin, and it's otherwise too close to tell if one is within that margin. Signs are counted likewise. A percentage is null where the mean size is within the margin. Agreement between methods doesn't show that they're right.", "quantities": [{"quantity": "the threshold at 0 K of dissociative attachment, with the electron on what is lost, in eV", "methods_and_checks": ["A threshold is the least energy that an electron has to bring for the parts at rest, with no barrier or resonance calculated, and a negative one means that the step gives out energy. Single points in PySCF, in a triple-zeta basis with diffuse functions (quadruple zeta for CCSD(T)), on ωB97X-D3(BJ) structures, with a shared spin–orbit shift and, unless the value is vertical, zero-point energy. A member may never have been made. Each ion has the lowest form that any start reached. Other isomers weren't searched for, and may lie lower. Thresholds of attachment aren't checked against measurements."], "members": [{"member": "e⁻ + TaCl → Ta + Cl⁻", "note": "The methods disagree on the spin of TaCl: the quintet is lower in PBE0-D3(BJ) and r²SCAN-D4, by up to 0.22 eV. The relaxed TaCl is taken as the triplet in every method. In the reference determinant of B2GP-PLYP-D3(BJ), TaCl is a mixture of spins (⟨S²⟩ is 2.36, against 2.00 for a pure triplet), which makes B2GP-PLYP-D3(BJ) less sure. Its own record has more doubts.", "ωB97M-V": 0.7, "PBE0-D3(BJ)": 0.81, "r²SCAN-D4": 0.87, "B2GP-PLYP-D3(BJ)": 0.75, "CCSD(T)": 0.76}, {"member": "e⁻ + TaHCl → TaH + Cl⁻", "note": "The methods disagree on the spin of TaH: the quintet is lower in PBE0-D3(BJ) and r²SCAN-D4, by up to 0.21 eV. The relaxed TaH is taken as the triplet in every method. The spin–orbit shift, which is only rough for a transition metal's ions, is 0.32 eV for this value. Its own record has more doubts.", "ωB97M-V": 1.13, "PBE0-D3(BJ)": 1.5, "r²SCAN-D4": 1.41, "B2GP-PLYP-D3(BJ)": 1.31, "CCSD(T)": 1.19}, {"member": "e⁻ + TaH2Cl → TaH2 + Cl⁻", "note": "The doublet of TaH2 lies too close to its quartet to be sure of its spin.", "ωB97M-V": 1.68, "PBE0-D3(BJ)": 1.67, "r²SCAN-D4": 1.7, "B2GP-PLYP-D3(BJ)": 1.8, "CCSD(T)": 1.73}], "agreement": {"margin": 0.05, "all methods": {"on_each_member's_sign": {"agree": 3, "disagree": 0}, "on_each_pair's_order": {"agree": 3, "disagree": 0}}, "PBE0-D3(BJ) against ωB97M-V": {"on_each_member's_sign": {"agree": 3, "disagree": 0}, "on_each_pair's_order": {"agree": 3, "disagree": 0}, "mean_difference": 0.157, "mean_absolute_difference_as_percent_of_the_mean_size": 14.0, "mean_absolute_difference_in_changes_between_members_as_percent_of_their_mean_size": 38.8}, "r²SCAN-D4 against ωB97M-V": {"on_each_member's_sign": {"agree": 3, "disagree": 0}, "on_each_pair's_order": {"agree": 3, "disagree": 0}, "mean_difference": 0.157, "mean_absolute_difference_as_percent_of_the_mean_size": 13.4, "mean_absolute_difference_in_changes_between_members_as_percent_of_their_mean_size": 26.5}, "B2GP-PLYP-D3(BJ) against ωB97M-V": {"on_each_member's_sign": {"agree": 3, "disagree": 0}, "on_each_pair's_order": {"agree": 3, "disagree": 0}, "mean_difference": 0.117, "mean_absolute_difference_as_percent_of_the_mean_size": 10.0, "mean_absolute_difference_in_changes_between_members_as_percent_of_their_mean_size": 13.3}, "CCSD(T) against ωB97M-V": {"on_each_member's_sign": {"agree": 3, "disagree": 0}, "on_each_pair's_order": {"agree": 3, "disagree": 0}, "mean_difference": 0.0567, "mean_absolute_difference_as_percent_of_the_mean_size": 4.8, "mean_absolute_difference_in_changes_between_members_as_percent_of_their_mean_size": 1.0}}}, {"quantity": "the threshold at 0 K of dissociative ionisation, in eV", "methods_and_checks": ["A threshold is the least energy that an electron has to bring for the parts at rest, with no barrier or resonance calculated, and a negative one means that the step gives out energy. Single points in PySCF, in a triple-zeta basis with diffuse functions (quadruple zeta for CCSD(T)), on ωB97X-D3(BJ) structures, with a shared spin–orbit shift and, unless the value is vertical, zero-point energy. A member may never have been made. Each ion has the lowest form that any start reached. Other isomers weren't searched for, and may lie lower. The check that follows covers only the members that are marked as within it. On 16 measured thresholds of dissociative ionisation (of halomethanes, three hydrides and three carbonyls), ωB97M-V is off by a mean of 0.25 eV (2.1%), which passes the limit of 3% that was set beforehand, as do its trends."], "members": [{"member": "e⁻ + TaCl → Ta⁺ + Cl + 2 e⁻", "note": "The methods disagree on the spin of TaCl: the quintet is lower in PBE0-D3(BJ) and r²SCAN-D4, by up to 0.22 eV. The relaxed TaCl is taken as the triplet in every method. The spin–orbit shift, which is only rough for a transition metal's ions, is 0.16 eV for this value. Its own record has more doubts.", "ωB97M-V": 11.99, "PBE0-D3(BJ)": 11.72, "r²SCAN-D4": 11.69, "B2GP-PLYP-D3(BJ)": 11.87, "CCSD(T)": 11.92}, {"member": "e⁻ + TaHCl → TaH⁺ + Cl + 2 e⁻", "note": "The doublet of TaHCl lies too close to its quartet to be sure of its spin.", "ωB97M-V": 12.05, "PBE0-D3(BJ)": 12.12, "r²SCAN-D4": 12.2, "B2GP-PLYP-D3(BJ)": 12.04, "CCSD(T)": 12.04}, {"member": "e⁻ + TaH2Cl → TaH2⁺ + Cl + 2 e⁻", "ωB97M-V": 12.61, "PBE0-D3(BJ)": 12.65, "r²SCAN-D4": 12.75, "B2GP-PLYP-D3(BJ)": 12.6, "CCSD(T)": 12.6}], "agreement": {"margin": 0.05, "all methods": {"on_each_member's_sign": {"agree": 3, "disagree": 0}, "on_each_pair's_order": {"agree": 3, "disagree": 0}}, "PBE0-D3(BJ) against ωB97M-V": {"on_each_member's_sign": {"agree": 3, "disagree": 0}, "on_each_pair's_order": {"agree": 3, "disagree": 0}, "mean_difference": -0.0533, "mean_absolute_difference_as_percent_of_the_mean_size": 1.0, "mean_absolute_difference_in_changes_between_members_as_percent_of_their_mean_size": 54.8}, "r²SCAN-D4 against ωB97M-V": {"on_each_member's_sign": {"agree": 3, "disagree": 0}, "on_each_pair's_order": {"agree": 3, "disagree": 0}, "mean_difference": -0.00333, "mean_absolute_difference_as_percent_of_the_mean_size": 1.6, "mean_absolute_difference_in_changes_between_members_as_percent_of_their_mean_size": 72.6}, "B2GP-PLYP-D3(BJ) against ωB97M-V": {"on_each_member's_sign": {"agree": 3, "disagree": 0}, "on_each_pair's_order": {"agree": 3, "disagree": 0}, "mean_difference": -0.0467, "mean_absolute_difference_as_percent_of_the_mean_size": 0.4, "mean_absolute_difference_in_changes_between_members_as_percent_of_their_mean_size": 17.7}, "CCSD(T) against ωB97M-V": {"on_each_member's_sign": {"agree": 3, "disagree": 0}, "on_each_pair's_order": {"agree": 3, "disagree": 0}, "mean_difference": -0.03, "mean_absolute_difference_as_percent_of_the_mean_size": 0.2, "mean_absolute_difference_in_changes_between_members_as_percent_of_their_mean_size": 9.7}}}, {"quantity": "the threshold at 0 K of dissociative attachment, with the electron on what remains, in eV", "methods_and_checks": ["A threshold is the least energy that an electron has to bring for the parts at rest, with no barrier or resonance calculated, and a negative one means that the step gives out energy. Single points in PySCF, in a triple-zeta basis with diffuse functions (quadruple zeta for CCSD(T)), on ωB97X-D3(BJ) structures, with a shared spin–orbit shift and, unless the value is vertical, zero-point energy. A member may never have been made. Each ion has the lowest form that any start reached. Other isomers weren't searched for, and may lie lower. Thresholds of attachment aren't checked against measurements."], "members": [{"member": "e⁻ + TaCl → Ta⁻ + Cl", "note": "The methods disagree on the spin of TaCl: the quintet is lower in PBE0-D3(BJ) and r²SCAN-D4, by up to 0.22 eV. The relaxed TaCl is taken as the triplet in every method. The spin–orbit shift, which is only rough for a transition metal's ions, is 0.26 eV for this value. Its own record has more doubts.", "ωB97M-V": 4.5, "PBE0-D3(BJ)": 4.19, "r²SCAN-D4": 4.22, "B2GP-PLYP-D3(BJ)": 4.47, "CCSD(T)": 4.31}, {"member": "e⁻ + TaHCl → TaH⁻ + Cl", "note": "The doublet of TaHCl lies too close to its quartet to be sure of its spin.", "ωB97M-V": 4.02, "PBE0-D3(BJ)": 4.14, "r²SCAN-D4": 4.22, "B2GP-PLYP-D3(BJ)": 4.17, "CCSD(T)": 3.92}, {"member": "e⁻ + TaH2Cl → TaH2⁻ + Cl", "note": "The methods disagree on the spin of TaH2⁻: the quintet is lower in PBE0-D3(BJ) and r²SCAN-D4, by up to 0.20 eV. The relaxed TaH2⁻ is taken as the triplet in every method. In the reference determinant of B2GP-PLYP-D3(BJ), TaH2⁻ is a mixture of spins (⟨S²⟩ is 2.36, against 2.00 for a pure triplet), which makes B2GP-PLYP-D3(BJ) less sure.", "ωB97M-V": 4.36, "PBE0-D3(BJ)": 4.39, "r²SCAN-D4": 4.5, "B2GP-PLYP-D3(BJ)": 4.49, "CCSD(T)": 4.19}], "agreement": {"margin": 0.05, "all methods": {"on_each_member's_sign": {"agree": 3, "disagree": 0}, "on_each_pair's_order": {"agree": 1, "disagree": 1, "too_close_to_tell": 1}}, "PBE0-D3(BJ) against ωB97M-V": {"on_each_member's_sign": {"agree": 3, "disagree": 0}, "on_each_pair's_order": {"agree": 1, "disagree": 1, "too_close_to_tell": 1}, "mean_difference": -0.0533, "mean_absolute_difference_as_percent_of_the_mean_size": 3.6, "mean_absolute_difference_in_changes_between_members_as_percent_of_their_mean_size": 89.6}, "r²SCAN-D4 against ωB97M-V": {"on_each_member's_sign": {"agree": 3, "disagree": 0}, "on_each_pair's_order": {"agree": 1, "disagree": 1, "too_close_to_tell": 1}, "mean_difference": 0.02, "mean_absolute_difference_as_percent_of_the_mean_size": 4.8, "mean_absolute_difference_in_changes_between_members_as_percent_of_their_mean_size": 100.0}, "B2GP-PLYP-D3(BJ) against ωB97M-V": {"on_each_member's_sign": {"agree": 3, "disagree": 0}, "on_each_pair's_order": {"agree": 2, "disagree": 0, "too_close_to_tell": 1}, "mean_difference": 0.0833, "mean_absolute_difference_as_percent_of_the_mean_size": 2.4, "mean_absolute_difference_in_changes_between_members_as_percent_of_their_mean_size": 37.5}, "CCSD(T) against ωB97M-V": {"on_each_member's_sign": {"agree": 3, "disagree": 0}, "on_each_pair's_order": {"agree": 3, "disagree": 0}, "mean_difference": -0.153, "mean_absolute_difference_as_percent_of_the_mean_size": 3.6, "mean_absolute_difference_in_changes_between_members_as_percent_of_their_mean_size": 18.8}}}]}